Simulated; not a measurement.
{"formula": "Mg3RhPd2", "space_group": "P4/mmm", "property": "surface energy and work function", "of": {"face": "(0 0 1)", "terminations": ["Pd, with Mg at 1.56 Å beneath it as cut", "Mg, with Rh at 1.47 Å beneath it as cut"]}, "method": {"name": "r²SCAN on a slab", "program": "dft", "known_error": "In our r²SCAN tests, work functions were 0.2 eV too low on average and up to 0.7 (37 faces of 16 crystals), and five elements' mean surface energies within 21% of measurement; compounds' are untested."}, "notes": ["The surface stress is rough: in our test on one face of a metal, it went from 0.8 to 1.9 N/m with the mesh and the thickness.", "The cut breaks 40.4 Mg–Pd (2.75 Å), 10.1 Mg–Mg (3.17 Å) and 10.1 Rh–Pd (3.08 Å) bonds per nm², for the two new faces together.", "The slab's two sides differ, so its energy and stress are their means, and any pair of numbers is in the order of the terminations.", "The slab is bare and stoichiometric. A learned potential (PET-OMat) chose its cut and starting positions, from which r²SCAN relaxed it, with its middle held. A reconstruction may have been missed, and no other thickness was tried."], "values": {"mean_surface_energy_J_per_m2": 1.49, "work_function_eV": [4.34, 2.95], "mean_tensile_surface_stress_averaged_over_directions_N_per_m": 0.9, "outer_atoms_move_out_from_slab_middle_A": [{"Pd": -0.13}, {"Mg": -0.04}]}, "structure": {"cell": {"a": 3.145, "c": 9.285}, "sites": [["Mg", "1a", 0, 0, 0], ["Mg", "2g", 0, 0, 0.3412], ["Rh", "1d", 0.5, 0.5, 0.5], ["Pd", "2h", 0.5, 0.5, 0.1678]], "relaxed_in": "r²SCAN", "starting_structure": "a calculated one from the Alexandria database", "slab": {"atoms": 12, "thickness_A": 18.6, "surface_cell": {"a": 3.15, "b": 3.15, "gamma": 90.0}}}, "ground_state": {"method": "r²SCAN", "program": "dft", "energy_above_hull_meV_per_atom": 9, "magnetic_order": "none"}, "notes_on_the_results": {"notes": ["The remaining notes are on the crystal's structure and ground state.", "The crystal lies 9 meV per atom above another structure of this formula, one built by analogy with a form of Mg₃RhCd₂, in space group Cmmm."]}, "run_times": {"this_property": ["The learned potential PET-OMat, first guess at the structure, which DFT may not use (6 atoms): 11 s on 4 vCPUs (AMD EPYC).", "The learned potential PET-OMat, screening and relaxations of candidate slabs, 3 runs (at most 112 atoms): from 28 s (1 face) to 3.3 min (14 faces) on 16 vCPUs (AMD EPYC), summing to 4.9 min.", "r²SCAN relaxation in a fixed cell, 4 runs (cell with vacuum): from 11 s (12 atoms, 144 k-points, 5 steps) to 75 s (60 atoms, 24 k-points, 4 steps) on 16 vCPUs, summing to 2.5 min.", "r²SCAN single point, 4 runs: from 23 s (12 atoms, 1,134 k-points) to 3.0 min (60 atoms, 54 k-points, cell with vacuum) on 16 vCPUs (Intel Xeon), summing to 6.0 min.", "r²SCAN single point, 4 runs: from 28 s (6 atoms, 2,268 k-points) to 97 s (6 atoms, 2,340 k-points) on 4 vCPUs (Intel Xeon), summing to 4.4 min.", "Together these used 3.9 vCPU-hours.", "These runs were for 4 cuts of its faces together."]}}